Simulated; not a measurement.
{"formula": "Ba2As2O7", "space_group": "P-1", "property": "electronic permittivity and Born charges", "method": {"name": "HSE06 perturbation theory, with the ions held, on the structure from r²SCAN", "program": "dft", "known_error": "In our tests of HSE06 on 19 crystals without moments, the electronic permittivity was typically 2% from the measured one, and at worst 35% too low."}, "notes": ["The indices and the reflectance, at normal incidence, hold well below the gap and above the vibrations, and the polarisability is by Clausius and Mossotti's relation. A single permittivity is a mean over directions, and the single index and the reflectance follow from the mean electronic permittivity. The principal indices are listed lowest first, and the birefringence is their spread.", "Tensors have x along a and y in the plane of a and b, and a Born tensor is that of the atom at its site's listed position, with a row for each direction of the field. An element's sites are numbered in the structure's order.", "The structure's stability wasn't tested in HSE06.", "The remaining notes are on the crystal's structure and ground state.", "The gap in r²SCAN is typically 20 to 30% too narrow, by our tests."], "structure": {"cell": {"a": 7.419, "b": 7.428, "c": 13.404, "alpha": 86.84, "beta": 82.93, "gamma": 89.55}, "sites": [["Ba", "2i", 0.1249, 0.1494, 0.3615], ["Ba", "2i", 0.2667, 0.2637, 0.6524], ["Ba", "2i", 0.2848, 0.8294, 0.8606], ["Ba", "2i", 0.3334, 0.5864, 0.1565], ["As", "2i", 0.1936, 0.3408, 0.9135], ["As", "2i", 0.2014, 0.0743, 0.1075], ["As", "2i", 0.2012, 0.6826, 0.4105], ["As", "2i", 0.3995, 0.7323, 0.6044], ["O", "2i", 0.025, 0.0139, 0.1925], ["O", "2i", 0.0237, 0.8156, 0.4474], ["O", "2i", 0.0318, 0.4262, 0.8502], ["O", "2i", 0.0868, 0.2072, 0.019], ["O", "2i", 0.1324, 0.5069, 0.3535], ["O", "2i", 0.2553, 0.8939, 0.6461], ["O", "2i", 0.285, 0.5986, 0.5234], ["O", "2i", 0.3047, 0.9036, 0.0495], ["O", "2i", 0.319, 0.4993, 0.9573], ["O", "2i", 0.3343, 0.2017, 0.846], ["O", "2i", 0.3388, 0.21, 0.1601], ["O", "2i", 0.3619, 0.802, 0.3381], ["O", "2i", 0.4075, 0.1992, 0.4615], ["O", "2i", 0.422, 0.5827, 0.7006]], "relaxed_in": "r²SCAN", "starting_structure": "a calculated one from the Materials Project"}, "values": {"electronic_permittivity": 2.89, "refractive_index": 1.7, "principal_refractive_indices": [1.687, 1.69, 1.721], "birefringence": 0.035, "reflectance_below_the_gap": 0.067, "electronic_polarisability_Å3_per_formula_unit": 16.9, "electronic_permittivity_tensor": [[2.85, 0, 0.02], [0, 2.86, 0.03], [0.02, 0.03, 2.95]], "born_charges_e": [{"site": "Ba1", "mean": 2.72, "tensor": [[2.59, 0.21, 0.07], [0.11, 2.83, 0.09], [0.05, 0.2, 2.74]]}, {"site": "Ba2", "mean": 2.74, "tensor": [[2.66, 0.03, -0.01], [0.26, 2.68, 0.01], [-0.03, 0.03, 2.87]]}, {"site": "Ba3", "mean": 2.71, "tensor": [[2.66, -0.23, -0.05], [-0.01, 2.75, 0.16], [0.02, 0.16, 2.72]]}, {"site": "Ba4", "mean": 2.76, "tensor": [[2.85, 0.01, 0.13], [-0.15, 2.64, -0.03], [0.17, 0.03, 2.78]]}, {"site": "As1", "mean": 3.31, "tensor": [[2.97, -0.06, 0.21], [0.34, 3.44, -0.14], [-0.34, -0.21, 3.52]]}, {"site": "As2", "mean": 3.32, "tensor": [[3.06, 0.23, -0.07], [-0.31, 3.38, 0.1], [0.31, -0.12, 3.52]]}, {"site": "As3", "mean": 3.29, "tensor": [[3.37, -0.28, 0.24], [-0.05, 2.99, 0.32], [0.21, -0.07, 3.51]]}, {"site": "As4", "mean": 3.31, "tensor": [[3.38, 0.15, -0.01], [-0.25, 3.09, -0.06], [0.15, 0.37, 3.47]]}, {"site": "O1", "mean": -1.71, "tensor": [[-1.89, -0.09, 0.23], [-0.09, -1.27, 0.03], [0.25, 0.01, -1.97]]}, {"site": "O2", "mean": -1.79, "tensor": [[-2.03, 0.36, 0.25], [0.3, -1.74, -0.13], [0.17, -0.1, -1.61]]}, {"site": "O3", "mean": -1.6, "tensor": [[-2.08, 0.23, -0.34], [0.18, -1.3, 0.06], [-0.3, 0.08, -1.43]]}, {"site": "O4", "mean": -1.86, "tensor": [[-1.33, 0.07, -0.02], [0.09, -1.74, 0.92], [-0.09, 1.07, -2.53]]}, {"site": "O5", "mean": -1.68, "tensor": [[-1.36, -0.24, -0.07], [-0.24, -2.15, -0.34], [-0.05, -0.37, -1.54]]}, {"site": "O6", "mean": -1.73, "tensor": [[-1.69, 0.34, 0.16], [0.44, -1.97, -0.24], [0.17, -0.3, -1.54]]}, {"site": "O7", "mean": -1.89, "tensor": [[-1.74, -0.16, -0.99], [-0.14, -1.37, -0.06], [-1.01, -0.16, -2.55]]}, {"site": "O8", "mean": -1.68, "tensor": [[-1.2, 0.25, 0.08], [0.35, -2.1, -0.39], [0.01, -0.26, -1.74]]}, {"site": "O9", "mean": -1.75, "tensor": [[-1.59, -0.27, -0.14], [-0.4, -2.04, -0.24], [-0.09, -0.18, -1.6]]}, {"site": "O10", "mean": -1.75, "tensor": [[-1.52, 0.12, 0.14], [0.07, -1.88, -0.22], [0.24, -0.28, -1.84]]}, {"site": "O11", "mean": -1.74, "tensor": [[-1.91, -0.46, -0.13], [-0.29, -1.76, -0.24], [-0.21, -0.29, -1.54]]}, {"site": "O12", "mean": -1.61, "tensor": [[-1.8, -0.07, 0.23], [-0.08, -1.47, 0.05], [0.28, 0.13, -1.57]]}, {"site": "O13", "mean": -1.65, "tensor": [[-2.12, -0.25, 0.34], [-0.2, -1.15, 0.04], [0.27, -0.04, -1.68]]}, {"site": "O14", "mean": -1.71, "tensor": [[-1.3, 0.12, -0.23], [0.08, -1.86, 0.31], [-0.16, 0.28, -1.98]]}]}, "ground_state": {"method": "r²SCAN", "program": "dft", "energy_above_hull_meV_per_atom": 0, "magnetic_order": "none"}, "run_times": {"this_property": ["HSE06 single point (44 atoms, 4 k-points): 32 s on 16 vCPUs (Intel Xeon).", "HSE06 DFPT permittivity and Born charges with their ground state (44 atoms, 4 k-points, further k-points of its own for the field's response): 4.3 min on 32 vCPUs (Intel Xeon).", "Together these used 2.4 vCPU-hours."]}}